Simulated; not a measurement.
{"material": "amorphous Si₀.₆Zr₀.₄O₂ on Ge", "family": "amorphous insulators on silicon, germanium and other cubic channels", "design": {"channel": "Ge", "host": "Si", "guest": "Zr", "share": 0.4, "nitrogen": 0}, "what": "band alignment of amorphous Si₀.₆Zr₀.₄O₂ and Ge(001), as the mean of 10 stacks", "method": "A stack is periodic, with two abrupt interfaces on Ge(001), and has no native oxide, interlayer, hydrogen or fixed charge. The insulator has just enough extra anions to take the electrons of the faces' cut bonds. The insulator was melted and quenched between the faces by the learned potential PET-MAD, with every mass set to 25 u, under restraints that keep the channel whole, its back bonds free of anions, the anions apart and the film unpolarised. Then r²SCAN relaxed it for up to about eight steps at one k-point, with the channel's inner planes held, and lined up the two sides by the potentials at their atoms. The insulator's edges are medians over 6 cells of the glass alone, which PET-MAD quenched and r²SCAN relaxed. They are from PBE0 with 1/ε∞ of exact exchange, in one snapshot of PET-MAD's zero-point and 300 K vibrations. The channel's edges are HSE06's at r²SCAN's lattice, with the valence edge raised as spin–orbit coupling raises r²SCAN's. The code is our DFT code, but for the channel's lattice and spin–orbit shift and the glass's ε∞, which are VASP's. The optical permittivity is from r²SCAN in VASP.", "check_against_measurements": {"summary": "This method failed its check, against internal photoemission from one group on 12 channels and photoemission from seven groups on silicon. Between channels, a change in the insulator's conduction edge over the channel's valence edge was 0.68 eV off (root mean square), where 0.5 was allowed and predicting no change gives 0.70. A change of insulator was 0.69 eV off for electrons, against 0.64, and 0.87 for holes, against 0.92. Without silica, both were about twice as far off as predicting no change. Against internal photoemission, the conduction edges of insulators other than silica lay 0.5 eV too low on silicon, on average, and 0.5 eV too high on germanium. Barriers for holes were 0.7 eV too high on average, and Al₂O₃'s and HfO₂'s on silicon 0.9 to 2.3 eV too high. Nine of the alloy channels weren't compared, SiGe among them. The channel's gap, which the barrier for electrons subtracts, is unchecked, as are the density, the permittivity and the bonds.", "properties": {}}, "caveats": ["The potential feels no long-range field, and it sets where the ions near the interface end up, and so the interface's dipole. Melting eight pairs again in r²SCAN moved their mean barriers by up to 0.7 eV, and the standard errors leave that out.", "A stack has a gap if r²SCAN gives it over 0.3 eV at its one k-point. The others are averaged in, and the mean is unsound if they are the majority.", "By our own rule, a cell is partly crystallised if its cations' strongest Bragg peak is over half a perfect crystal's. Glassy ones have 0.15 to 0.4 of it, and some lie between.", "The hybrid's gaps of these glasses can miss those of real films by about 2 eV either way. Silica's is 9.9 eV against a measured 8.9 (Afanas'ev and Stesmans, 2000)."], "percent_of_stacks_with_a_gap": 70.0, "channel_gap_ev": 0.618, "values": {"electron_barrier_ev": 3.437, "hole_barrier_ev": 3.695, "insulator_gap_ev": 7.749, "density_g_cm3": 3.211, "optical_permittivity": 2.837}, "standard_errors_of_sampling": {"electron_barrier_ev": 0.14, "hole_barrier_ev": 0.182, "insulator_gap_ev": 0.125, "density_g_cm3": 0.059, "optical_permittivity": 0.039}, "standard_deviation_between_stacks_ev": 0.429, "with_the_glass_edges_from": {"r2scan": {"electron_barrier_ev": 2.553, "hole_barrier_ev": 2.021}, "hse06": {"electron_barrier_ev": 2.852, "hole_barrier_ev": 2.812}, "dielectric_dependent_pbe0_at_rest": {"electron_barrier_ev": 3.576, "hole_barrier_ev": 3.857}}, "partly_crystallised_but_counted_with_the_rest": {"stacks": "0 of 10", "cells_of_the_glass": "0 of 6"}, "definitions": "The barrier for holes is the channel's valence edge less the insulator's, and that for electrons is the insulator's conduction edge less the channel's. By our own rule, the glass's valence edge passes over one filled level for every 20 anions, which in oxides usually puts it 0.2 to 0.7 eV under the highest, and with nitrogen can put it further. Its conduction edge passes over up to as many empty levels that are spread over fewer than ten atoms.", "run_times": ["r²SCAN and HSE06 on the channel's crystal in our DFT code (8 atoms): 44 s on 16 vCPUs (Intel Xeon).", "melt, quench and vibrations of the glass with PET-MAD, 6 runs (105 atoms): 914 to 1,838 s each on 4 vCPUs (AMD EPYC, Intel Xeon).", "r²SCAN relaxation of the glass in our DFT code, 6 runs (105 atoms): 167 to 313 s each on 16 vCPUs (AMD EPYC).", "levels of the glass in our DFT code, once with HSE06 and twice with dielectric-dependent PBE0, 6 runs (105 atoms): 193 to 270 s each on 16 vCPUs (AMD EPYC).", "melt and quench of the insulator on the channel with PET-MAD, 10 runs (239 atoms): 1,004 to 1,331 s each on 16 vCPUs (AMD EPYC).", "r²SCAN relaxation of the stack in our DFT code, 10 runs (239 atoms): 202 to 715 s each on 16 vCPUs (AMD EPYC, Intel Xeon)."]}